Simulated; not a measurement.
{"material": "amorphous ZrSiO₄", "defect": "P in place of Si", "method": "These results are calculated by density functional theory, in the hybrid HSE06 unless a key names another functional. The film is modelled by 6 periodic cells, with no surface, which were chosen from 8 for a low energy, a wide gap and few dangling bonds. First the learned potential PET-MAD-S 1.6 quenched them from the melt at about 70 K/ps, with springs to keep hot anions from pairing. r²SCAN then aged each by keeping whichever of over 100 local disturbances lowered it, and r²SCAN+rVV10 relaxed it to zero stress. Plain r²SCAN then relaxed its atoms once more. Each site is a random Si atom of a cell. The film only relaxes about the defect, and isn't melted or annealed with it, so an impurity that was there during growth may be bonded otherwise. Our plane-wave PAW DFT code relaxed each charge at fixed volume and spin, first in r²SCAN (500 eV) from distorted starts and from the neighbouring charges' structures, and then in HSE06 (450 eV) from the best of those, at Γ. Spin–orbit coupling and zero-point motion are left out. Charged cells have Kumagai and Oba's correction, and vertical levels that of Gake et al., both in our own code, with the film's dielectric constants from perturbation theory in r²SCAN, at Γ in one to three of its cells.", "known_error": "In our tests, mostly on vacancies, H and main-group guests in oxides and nitrides, a site's thermodynamic level in HSE06 moved by 0.05 eV in VASP at the same structures (root mean square), by 0.2 in a cell four times as large, and by 0.2 with 60% more starts, which moved a mean of six sites by 0.1. Most hardly moved, and a few by 1 eV or more. Those starts moved HSE06's vertical levels by 0.4 eV, and formation energies in both HSE06 and r²SCAN by 0.2, apart from two sites in Si₃N₄. Where we compared them, HSE06's gaps of such cells lay from about 1.5 eV under measured ones (SiO₂ and AlN) to about 1 over (Nb₂O₅), so whether a level near an edge is in a real film's gap isn't settled.", "check_against_measurements": "In HSE06, eleven vertical levels in amorphous oxides were 0.9 eV from measured absorption, photoemission and detrapping energies (root mean square), which misses our bar of 0.6, though an absorption also has the attraction that these leave out. The error in a change was 1.2 eV, against 2.1 for predicting none. HSE06's thermodynamic levels in two silicate glasses failed against redox potentials in melts: under 80% of pairs were in order, and changes were worse than predicting none. A melt compensates each charge and these cells don't, and the errors follow the defect's charge, by about 1 eV for each unit.", "definitions": "A level is the Fermi level at which two relaxed charges are equal in energy, whatever barrier lies between them. A vertical level keeps the atoms of its first charge, and has no attraction between electron and hole. Each method's edges are its own highest filled and lowest empty levels of the same cell with nothing added. They can be tail states, and they and the film's own traps can lie on the miscoordinated atoms that a fast quench leaves. U is the level at which a charge gains an electron less that at which it loses one. It is given only at sites where every carrier is on or beside the defect, and the spin on the P changes in both steps with no bond between anions made or broken, so its mean needn't be the difference of the mean levels. A carrier counts as spread if under about half of it lies in a sphere of 15 atoms' volume. So small a cell can't hold a shallow, hydrogen-like state. A state with no unpaired electron is spin-restricted. Each method has its own state of each charge, which is the lowest that it found, except that one with a spread carrier has to be 0.7 eV lower to count, and one with a carrier trapped elsewhere 0.5 eV. Charges that weren't tried can be lower, as the film itself can trap further carriers. A bond is any contact within 0.45 Å of the covalent radii's sum that no third atom bridges at over 80°. Formation energies have the Fermi level at the method's own valence edge, and exchange atoms with black P and Si. They leave out what the glass itself gained, where undoing the defect shows a gain. If the P held all the change, its formal valence would be the charge plus 4.", "charges_tried": ["+1", "0", "−1"], "sites": 6, "levels": [{"charges": "+1/0", "above_valence_edge_in_hse06_ev": {"mean": 4.72, "standard_deviation": 0.23, "sites": 6}, "below_conduction_edge_in_hse06_ev": {"mean": 0.85, "standard_deviation": 0.14, "sites": 6}, "above_valence_edge_by_site_in_hse06_ev": [4.9, 4.49, 4.95, 4.38, 4.87, 4.73], "above_valence_edge_where_all_carriers_are_on_or_beside_the_defect_in_hse06_ev": {"mean": 4.73, "sites": 1}, "above_valence_edge_in_r2scan_ev": {"mean": 3.9, "standard_deviation": 0.15, "sites": 6}, "notes_on_hse06": ["At 5 of the 6 sites a carrier lies mainly on the film's atoms beyond the defect's first neighbours at charge 0, in a trap that the film has anyway or that the defect made."]}, {"charges": "0/−1", "above_valence_edge_in_hse06_ev": {"mean": 3.72, "standard_deviation": 0.49, "sites": 6}, "below_conduction_edge_in_hse06_ev": {"mean": 1.85, "standard_deviation": 0.56, "sites": 6}, "above_valence_edge_by_site_in_hse06_ev": [3.36, 4.11, 3.95, 3.88, 4.13, 2.9], "above_valence_edge_where_all_carriers_are_on_or_beside_the_defect_in_hse06_ev": {"mean": 2.9, "sites": 1}, "above_valence_edge_in_r2scan_ev": {"mean": 2.8, "standard_deviation": 0.42, "sites": 6}, "notes_on_hse06": ["At 5 of the 6 sites a carrier lies mainly on the film's atoms beyond the defect's first neighbours at charge 0, in a trap that the film has anyway or that the defect made."]}, {"charges": "+1/−1", "above_valence_edge_in_hse06_ev": {"mean": 4.22, "standard_deviation": 0.25, "sites": 6}, "below_conduction_edge_in_hse06_ev": {"mean": 1.35, "standard_deviation": 0.29, "sites": 6}, "above_valence_edge_by_site_in_hse06_ev": [4.13, 4.3, 4.45, 4.13, 4.5, 3.81], "above_valence_edge_in_r2scan_ev": {"mean": 3.35, "standard_deviation": 0.24, "sites": 6}}], "vertical_levels": [{"from_charge": "0", "to_charge": "+1", "above_valence_edge_in_hse06_ev": {"mean": 1.64, "sites": 1}, "below_conduction_edge_in_hse06_ev": {"mean": 4.03, "sites": 1}, "above_valence_edge_by_site_in_hse06_ev": [null, null, null, null, null, 1.64], "notes_on_hse06": ["At 5 of the 6 sites there is no value, as a carrier lay away from the defect, the orbital nearest the gap wasn't the defect's, the changed state wasn't found on it, or a calculation failed. The mean leaves such sites out."]}, {"from_charge": "0", "to_charge": "−1", "above_valence_edge_in_hse06_ev": {"mean": 5.74, "sites": 1}, "below_conduction_edge_in_hse06_ev": {"mean": -0.06, "sites": 1}, "above_valence_edge_by_site_in_hse06_ev": [null, null, null, null, null, 5.74], "notes_on_hse06": ["At 5 of the 6 sites there is no value, as a carrier lay away from the defect, the orbital nearest the gap wasn't the defect's, the changed state wasn't found on it, or a calculation failed. The mean leaves such sites out.", "At 1 of the 6 sites it lies within the conduction band."]}, {"from_charge": "−1", "to_charge": "0", "above_valence_edge_in_hse06_ev": {"mean": 1.06, "standard_deviation": 0.35, "sites": 6}, "below_conduction_edge_in_hse06_ev": {"mean": 4.51, "standard_deviation": 0.45, "sites": 6}, "above_valence_edge_by_site_in_hse06_ev": [1.13, 0.9, 0.69, 1.7, 0.85, 1.08]}], "u_by_charge_in_hse06_ev": {"0": {"mean": -1.83, "sites": 1}}, "states_in_hse06": [{"charge": "+1", "sites_where_it_is_the_lowest_of_the_charges_tried_somewhere_in_the_gap": 6, "sites_by_unpaired_electrons": {"0": 6}, "bonds_of_the_added_P": {"O": {"mean_number": 4.0, "mean_length_angstrom": 1.54}}, "formation_energy_in_r2scan_ev": {"mean": -0.42, "standard_deviation": 0.33, "sites": 6}}, {"charge": "0", "sites_by_where_its_carriers_lie": {"some trapped elsewhere in the film": 5, "on or beside the defect": 1}, "sites_where_it_is_the_lowest_of_the_charges_tried_somewhere_in_the_gap": 0, "sites_by_unpaired_electrons": {"1": 6}, "sites_by_element_with_most_spin": {"Zr": 5, "P": 1}, "the_guests_spin_and_bonds_are_of": "the 1 of these sites with no carrier elsewhere", "spin_on_the_added_P_where_the_state_has_unpaired_electrons": {"mean": 0.52, "sites": 1}, "bonds_of_the_added_P": {"O": {"mean_number": 4.0, "mean_length_angstrom": 1.67}}, "formation_energy_in_r2scan_ev": {"mean": 3.48, "standard_deviation": 0.26, "sites": 6}}, {"charge": "−1", "sites_by_where_its_carriers_lie": {"on or beside the defect": 6}, "sites_where_it_is_the_lowest_of_the_charges_tried_somewhere_in_the_gap": 6, "sites_by_unpaired_electrons": {"0": 6}, "bonds_of_the_added_P": {"O": {"mean_number": 3.0, "mean_length_angstrom": 1.61}, "Zr": {"mean_number": 0.5, "mean_length_angstrom": 2.78}}, "formation_energy_in_r2scan_ev": {"mean": 6.29, "standard_deviation": 0.3, "sites": 6}}], "film": {"cells": 6, "atoms_in_a_cell": {"O": 72, "Si": 18, "Zr": 18}, "atoms_of_all_its_cells_by_number_of_bonds_in_r2scan": {"O": {"2": 202, "3": 216, "4": 14}, "Si": {"4": 105, "5": 3}, "Zr": {"5": 14, "6": 57, "7": 35, "8": 2}}, "density_in_r2scan_rvv10_g_per_cm3": 3.78, "static_dielectric_constant_in_r2scan": 10.42, "electronic_dielectric_constant_in_r2scan": 3.32, "gap_in_hse06_ev": 5.57, "gap_in_r2scan_ev": 4.33, "cells_found_to_trap_one_hole_stably_with_nothing_added_in_hse06": "6 of 6", "level_of_that_hole_above_valence_edge_in_hse06_ev": {"mean": 0.85, "standard_deviation": 0.1, "sites": 6}, "cells_found_to_trap_one_electron_stably_with_nothing_added_in_hse06": "6 of 6", "level_of_that_electron_above_valence_edge_in_hse06_ev": {"mean": 5.01, "standard_deviation": 0.16, "sites": 6}}, "run_times": ["a batch of r²SCAN relaxations in our DFT code, 78 runs (108 atoms): 11 to 1,106 s each on 16 vCPUs (AMD EPYC).", "a batch of HSE06 relaxations in our DFT code, 34 runs (108 atoms): 40 to 453 s each on 16 vCPUs (AMD EPYC).", "a batch of HSE06 single points in our DFT code, 6 runs (108 atoms): 67 to 161 s each on 16 vCPUs (AMD EPYC)."]}